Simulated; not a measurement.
{"formula": "In2(C2O4)(SeO3)2·4H2O", "space_group": "P-1", "property": "surface energy and band edges", "of": {"face": "(0 0 1)", "termination": "O, with O at 0.46 Å and H at 0.58 Å beneath it as cut"}, "method": {"name": "r²SCAN+rVV10 on a slab, with HSE06 for the band edges that are marked so", "program": "dft", "known_error": "In our tests on ten faces, ionisation energies were on average 0.4 eV off in HSE06 and 0.8 in r²SCAN, and up to 1.1 and 1.7 too low (MgO), and seven faces' affinities 0.3 and 0.4 eV off on average, and up to 0.9 and 1.2; the surface energy is untested."}, "notes": ["Layers, chains or molecules can stay where the learned potential left them, with forces under the limit, so the outer atoms' moves are unsure.", "The cut breaks 5.9 In–O (2.33 Å) and 5.9 Se–O (1.71 Å) bonds per nm², for the two new faces together.", "The slab is bare and stoichiometric. A learned potential (PET-OMat) chose its cut and starting positions, from which r²SCAN+rVV10 relaxed it, with its middle held. A reconstruction may have been missed.", "The remaining notes are on the crystal's structure and ground state.", "The gap in r²SCAN+rVV10 is typically 20 to 30% too narrow, by our tests."], "caution": "Some of these results are doubtful; see the notes after them.", "structure": {"cell": {"a": 5.192, "b": 6.742, "c": 9.393, "alpha": 102.73, "beta": 102.87, "gamma": 105.68}, "sites": [["In", "2i", 0.1153, 0.0386, 0.3283], ["H", "2i", 0.1303, 0.6825, 0.7639], ["H", "2i", 0.1127, 0.4807, 0.908], ["H", "2i", 0.1969, 0.7042, 0.6075], ["H", "2i", 0.3808, 0.6902, 0.9914], ["C", "2i", 0.1476, 0.0824, 0.0182], ["Se", "2i", 0.4629, 0.6618, 0.3556], ["O", "2i", 0.0504, 0.6983, 0.6612], ["O", "2i", 0.1868, 0.6356, 0.9269], ["O", "2i", 0.2193, 0.1333, 0.9078], ["O", "2i", 0.2141, 0.1398, 0.5934], ["O", "2i", 0.2332, 0.7638, 0.2671], ["O", "2i", 0.2971, 0.1545, 0.1546], ["O", "2i", 0.4586, 0.7252, 0.5411]], "relaxed_in": "r²SCAN+rVV10", "starting_structure": "a calculated one from the Materials Project", "slab": {"atoms": 84, "thickness_A": 26.2, "surface_cell": {"a": 5.19, "b": 6.74, "gamma": 105.7}}}, "values": {"surface_energy_J_per_m2": 0.43, "ionisation_energy_eV": 7.02, "electron_affinity_eV": 3.09, "ionisation_energy_hse06_eV": 7.63, "electron_affinity_hse06_eV": 2.55, "gap_at_face_eV": 3.93, "tensile_surface_stress_averaged_over_directions_N_per_m": 0.5, "outer_atoms_move_out_from_slab_middle_A": {"O": 0.09}}, "ground_state": {"method": "r²SCAN+rVV10", "program": "dft", "energy_above_hull_meV_per_atom": 37, "magnetic_order": "none"}, "notes_on_the_results": {"notes": ["Relaxing forms new Se–O bonds of 1.74 Å in place of severed ones.", "It moves O atoms by up to 1.5 Å, so the values are of a face that has rearranged, and may no longer end as it was cut."]}, "run_times": {"this_property": ["The learned potential PET-OMat, first guess at the structure, which DFT may not use (28 atoms): 11 s on 4 vCPUs (Intel Xeon).", "The learned potential PET-OMat, screening and relaxations of candidate slabs, 4 runs: from 6.0 min (at most 200 atoms, 1 face) to 14 min (at most 128 atoms, 14 faces) on 16 vCPUs, summing to 33 min.", "r²SCAN+rVV10 relaxation in a fixed cell, 6 runs (cell with vacuum): from 26 s (84 atoms, 8 k-points, 5 steps) to 1.9 min (112 atoms, 4 k-points, 16 steps) on 16 vCPUs (AMD EPYC), summing to 5.5 min.", "r²SCAN+rVV10 single point, 11 runs: from 5 s (28 atoms, 48 k-points) to 32 s (112 atoms, 6 k-points, cell with vacuum) on 16 vCPUs (AMD EPYC), summing to 2.9 min.", "r²SCAN+rVV10 single point with band energies, 4 runs: from 4 s (28 atoms, 24 k-points, bands at 1 k-point) to 41 s (84 atoms, 12 k-points, bands at 22 k-points, cell with vacuum) on 16 vCPUs (AMD EPYC), summing to 80 s.", "HSE06 single point with band energies (28 atoms, 24 k-points, bands at 4 k-points): 17 s on 16 vCPUs (AMD EPYC).", "HSE06 single point, 2 runs (56 atoms, 6 k-points, cell with vacuum): 55 to 59 s each on 16 vCPUs.", "Together these used 12 vCPU-hours.", "These runs were for 4 cuts of its faces together."]}}